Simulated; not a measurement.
{"formula": "YbCo3", "space_group": "R-3m", "property": "relaxed structure and formation energy", "method": {"name": "r²SCAN", "program": "our DFT code", "known_error": "On magnetic metals in our tests, it missed measured formation enthalpies by 0.08 eV per atom and volumes by 2% on average."}, "notes": ["A learned potential took the relaxation's first steps, and DFT finished it. No distortion of lower symmetry was looked for, except any that an order of spins or orbitals brings, so the crystal may be unstable against one.", "The values with spin–orbit coupling rest on a further run, with no atom moved and the spins started along c. All the others leave it out. In our tests on six compounds, our DFT code and VASP differed by 0.01 eV per atom on average in the coupling's effect on the formation energy.", "The hull is built from a list of measured and predicted phases of these elements, in the same method. Most of those were relaxed by a learned potential and then loosely by DFT, which in a few left the potential's cell as it was.", "In our tests the cohesive energies of 22 transition metals missed by 0.4 eV per atom on average, and a compound carries its elements' errors in proportion.", "The states at the Fermi level are averaged over about 0.1 eV.", "A label such as Yb1 counts that element's sites, in the structure's order.", "The formation energy is relative to fcc Yb and ferromagnetic fcc Co (lower in r²SCAN than its usual form).", "r²SCAN binds trivalent Yb too weakly, by about 0.6 eV for each Yb atom beyond its usual error, and divalent YbCl₂ by 0.4, in our tests against measurement. It also puts Yb's filled 4f levels too high, which narrows the gap of a compound of divalent Yb or closes it. r²SCAN puts the magnetic metals Cr, Fe and Co too low in energy beside many of their compounds, so one that has been made can seem unstable, most of all where that element is among its competing phases. In our tests, the formation energies of CoSb, Co₂P, Zr₂Co, HfCo₂, FeGe, FeSi and Cr₃Si lay about 0.1 to 0.2 eV per atom above measured ones, but those of Pt's alloys with Cr or Fe (CrPt₃, FePt, FePt₃ and Fe₃Pt) lay about as far below.", "r²SCAN can give a metal moments that are too large, or that the real one lacks, and can choose the wrong order."], "caution": "Some of these results are doubtful; see the notes after them.", "structure": {"cell": {"a": 5.043, "c": 23.395}, "sites": [["Yb", "3a", 0, 0, 0], ["Yb", "6c", 0, 0, 0.1425], ["Co", "3b", 0, 0, 0.5], ["Co", "6c", 0, 0, 0.3318], ["Co", "18h", 0.1679, 0.8321, 0.252]], "relaxed_in": "r²SCAN", "before_relaxation": {"source": "a calculated one from the Materials Project", "space_group": "R-3m", "cell": {"a": 4.979, "c": 24.045}, "sites": [["Yb", "3a", 0, 0, 0], ["Yb", "6c", 0, 0, 0.1416], ["Co", "3b", 0, 0, 0.5], ["Co", "6c", 0, 0, 0.3342], ["Co", "18h", 0.1657, 0.8343, 0.2516]]}}, "values": {"formation_energy_eV_per_atom": -0.05, "energy_above_hull_meV_per_atom": 0, "cohesive_energy_eV_per_atom": 4.1, "band_gap_eV": 0.0, "states_at_fermi_level_per_eV_per_atom": 1.02, "unenhanced_sommerfeld_coefficient_mJ_per_K2_per_mol_of_atoms": 2.4, "density_g_per_cm3": 10.15, "volume_Å3_per_atom": 14.31, "magnetic_order": "ferromagnetic", "kind_of_order_is_decided_in_this_method": true, "net_moment_μB_per_formula_unit": 4.84, "formation_energy_with_spin_orbit_eV_per_atom": -0.074, "band_gap_with_spin_orbit_eV": 0.0, "states_at_fermi_level_with_spin_orbit_per_eV_per_atom": 1.45, "dimensions_of_bonding": 3, "is_polar": false, "nearest_neighbours_Å": {"Co–Co": 2.37, "Yb–Co": 2.9}, "neighbours": {"Yb1": "18 Co (6 at 2.91 and 12 at 3.16 Å) and 2 Yb at 3.33 Å", "Yb2": "12 Co (6 at 2.90, 3 at 2.95 and 3 at 2.97 Å) and 4 Yb (3 at 3.12 and 1 at 3.33 Å)", "Co1": "6 Co at 2.47 Å and 6 Yb at 2.97 Å [icosahedron]", "Co2": "9 Co (3 at 2.37, 3 at 2.42 and 3 at 2.91 Å) and 3 Yb at 2.91 Å", "Co3": "7 Co at 2.37 to 2.54 Å and 5 Yb (2 at 2.90, 1 at 2.95 and 2 at 3.16 Å) [icosahedron]"}, "lowest_mixture_of_other_formulas": [{"formula": "YbCo2", "space_group": "Fd-3m", "share_of_atoms": 0.635, "formation_energy_eV_per_atom": -0.057, "structure_is_from": "the Materials Project"}, {"formula": "Yb2Co17", "space_group": "R-3m", "share_of_atoms": 0.365, "formation_energy_eV_per_atom": -0.035, "structure_is_by_analogy": true}], "energy_above_that_mixture_meV_per_atom": -1}, "notes_on_the_results": {"notes": ["Learned potentials relaxed some other structures of this formula and put them higher, and DFT didn't calculate them. The nearest is in space group P6_3/mmc, and is estimated to lie about 80 meV per atom higher.", "The relaxed crystal is itself among the listed phases, one from the Materials Project, and the Materials Project or the COD lists a sample in its space group.", "Spin–orbit coupling's change in the states at the Fermi level is so large that it may come from a sharp peak in the density of states, and is then unreliable."]}, "run_times": {"relaxation_and_ground_state": ["Our DFT code, r²SCAN single point, 5 runs (12 atoms): from 28 s (256 k-points, light settings) to 3.2 min (256 k-points, spin-polarised, light settings) on 4 vCPUs (AMD EPYC), summing to 9.9 min.", "Our DFT code, r²SCAN single point, 11 runs (spin-polarised): from 76 s to 33 min (both of those: 24 atoms, 128 k-points, light settings) on 16 vCPUs (AMD EPYC), summing to 75 min.", "Our DFT code, r²SCAN relaxation, 3 runs (spin-polarised): from 4.0 min (12 atoms, 256 k-points, 9 steps) to 18 min (12 atoms, 256 k-points, 7 steps) on 16 vCPUs (AMD EPYC), summing to 28 min.", "Our DFT code, r²SCAN single point, with its SCF unconverged, 2 runs (12 atoms, 256 k-points, spin-polarised, light settings): 7.2 to 7.7 min each on 4 vCPUs (AMD EPYC).", "Our DFT code, r²SCAN single point, with its SCF unconverged (24 atoms, 128 k-points, spin-polarised, light settings): 8.3 min on 16 vCPUs (AMD EPYC).", "Our DFT code, r²SCAN relaxation, with its SCF unconverged (12 atoms, 256 k-points, spin-polarised): 2.5 min on 16 vCPUs (AMD EPYC).", "Our DFT code, r²SCAN single point with band energies (12 atoms, 500 k-points, bands at 150 k-points, spin-polarised): 2.2 min on 16 vCPUs (AMD EPYC).", "Our DFT code, r²SCAN single point with density of states (12 atoms, 108 k-points, 864-point k-mesh for the density of states, spin-polarised): 44 s on 16 vCPUs (AMD EPYC).", "Our DFT code, r²SCAN+SOC single point with density of states (12 atoms, 108 k-points, 864-point k-mesh for the density of states): 13 min on 16 vCPUs (AMD EPYC).", "Together these used 36 vCPU-hours."]}}